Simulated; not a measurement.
{"formula": "Sb4Se3S3", "space_group": "P2_1/m", "property": "core-level binding energy in X-ray photoemission", "of": {"line": "Se 3d5/2"}, "method": {"name": "HSE06 without the valence electrons' spin–orbit coupling, with a core electron taken out of one atom in a supercell of 60 atoms, and the valence electrons relaxed (ΔSCF)", "program": "dft", "known_error": "In our tests without moments, this calculation in HSE06 put 15 measured lines of elements past Ti too low by 0.4 to 2.8 eV, so only differences between one element's crystals should be set against measurements."}, "notes": ["The hole leaves the supercell charged. The DFT code adds 0.14 eV for its periodic images, with the electrons' permittivity of 8.6 to 14.6 that it gives in r²SCAN.", "Counted from the valence band's top, an energy tells as much of that top as of the atom's charge, and a spectrum that is counted from the Fermi level would lie higher.", "The sites of Se are numbered as the structure lists them, and a value without a site is the mean over its atoms.", "The energies are the calculation's own, with no measured line to set their scale. In the supercell, the DFT code's search for a lower state of the electrons was off. Satellites, vibrations and surfaces are left out.", "The remaining notes are on the crystal's structure and ground state.", "Without spin–orbit coupling, a narrow gap in r²SCAN+rVV10 of a compound of Sb, Te, Hg or Tl can be too wide as well as too narrow."], "structure": {"cell": {"a": 11.366, "b": 3.913, "c": 11.876, "beta": 91}, "sites": [["Sb", "2e", 0.0246, 0.25, 0.3555], ["Sb", "2e", 0.4655, 0.25, 0.858], ["Sb", "2e", 0.6762, 0.25, 0.5312], ["Sb", "2e", 0.8296, 0.25, 0.0269], ["Se", "2e", 0.443, 0.25, 0.3698], ["Se", "2e", 0.697, 0.25, 0.2094], ["Se", "2e", 0.817, 0.25, 0.7128], ["S", "2e", 0.0586, 0.25, 0.8836], ["S", "2e", 0.1237, 0.25, 0.5415], ["S", "2e", 0.3784, 0.25, 0.0462]], "relaxed_in": "r²SCAN+rVV10", "starting_structure": "an ordered model of a disordered alloy, made by putting other elements into a structure from the Materials Project or the Crystallography Open Database and relaxing it with the learned potential PET-OMat"}, "values": {"binding_energy_from_the_valence_band_top_eV": 52.48, "binding_energy_from_the_valence_band_top_by_site_eV": {"Se1": 52.47, "Se2": 52.48, "Se3": 52.49}, "counted_from": "the valence band's top"}, "ground_state": {"method": "r²SCAN+rVV10", "program": "dft", "energy_above_hull_meV_per_atom": 1, "magnetic_order": "none"}, "notes_on_the_results": {"notes": ["The same calculation in plain r²SCAN gives a mean of 53.67 eV. Part of that difference is the core's own, and alike in all of the element's crystals.", "The energies include +0.13 eV, by which a finer search of the k-points moves their zero in the ground state's own functional."]}, "run_times": {"this_property": ["HSE06 single point (20 atoms, 12 k-points): 30 s on 16 vCPUs (AMD EPYC).", "r²SCAN DFPT permittivity and Born charges with their ground state (20 atoms, 81 k-points, further k-points of its own for the field's response): 2.9 min on 16 vCPUs (AMD EPYC).", "pydefect, image-charge correction: 1 s on 4 vCPUs (Intel Xeon).", "HSE06 ΔSCF core-level binding energy from a ground state and a spin-polarised core-hole run, 3 runs (60 atoms, 4 k-points): 26 to 35 min each on 32 vCPUs (Intel Xeon), summing to 94 min.", "r²SCAN+rVV10 single point (20 atoms, 12 k-points): 9 s on 4 vCPUs (AMD EPYC).", "r²SCAN single point (20 atoms, 12 k-points): 10 s on 4 vCPUs (AMD EPYC).", "r²SCAN ΔSCF core-level binding energy from a ground state and a spin-polarised core-hole run, 3 runs (60 atoms, 4 k-points): 2.2 to 2.7 min each on 16 vCPUs (AMD EPYC), summing to 7.3 min.", "Together these used 53 vCPU-hours."]}}